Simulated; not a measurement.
{"formula": "RbAgAc2F8", "space_group": "Pmmm", "property": "refractive index and optical absorption", "method": {"name": "r²SCAN by independent particles, moved to HSE06's gap, without excitons, local fields, phonons or spin–orbit coupling", "program": "dft", "known_error": "In our tests on 54 crystals with direct gaps over 1.2 eV, it missed the refractive index measured below the gap by 3% on average, while Abbe numbers were about a quarter too high, and absorption near the edge was often only half the measured."}, "notes": ["The onsets rest on HSE06's gap, which is too narrow in such halides, and leave out excitons, which lower a real edge and so take back part of that error. In our tests on five, that gap lay from 1.5 eV under the measured edge of absorption to 0.3 above it.", "The remaining notes are on the crystal's structure and ground state.", "r²SCAN puts Cu's and Ag's filled d levels too high, so such a compound's gap is typically 1 to 2 eV too narrow, and can close.", "With spin–orbit coupling a gap in r²SCAN is usually too narrow, so it needn't be nearer the real one than the gap without."], "caution": "Some of these results are doubtful; see the notes after them.", "values": {"refractive_index_at_long_wavelengths": 1.52, "electronic_permittivity": 2.32, "refractive_index_at_589_nm": 1.53, "refractive_index_at_589_nm_by_polarisation": {"along a": 1.54, "along b": 1.53, "along c": 1.54}, "birefringence_at_long_wavelengths": 0.007, "birefringence_at_589_nm": 0.008, "abbe_number": 88, "onset_of_direct_absorption_at_1_per_μm_eV": 7.7, "onset_above_band_gap_eV": 2.29, "onset_of_direct_absorption_at_10_per_μm_eV": 8.02, "direct_absorption_at_589_nm_per_μm": 0, "efficiency_of_an_ideal_solar_cell_0.5_μm_thick_by_direct_absorption_percent": 0.0}, "structure": {"cell": {"a": 4.234, "b": 6.137, "c": 8.428}, "sites": [["Rb", "1a", 0, 0, 0], ["Ag", "1c", 0, 0, 0.5], ["Ac", "2t", 0.5, 0.5, 0.2553], ["F", "2o", 0.5, 0.2851, 0], ["F", "2p", 0.5, 0.2673, 0.5], ["F", "4u", 0, 0.2766, 0.2635]], "relaxed_in": "r²SCAN", "starting_structure": "a calculated one from the Alexandria database"}, "ground_state": {"method": "r²SCAN", "program": "dft", "energy_above_hull_meV_per_atom": 67, "magnetic_order": "none"}, "notes_on_the_results": {"notes": ["Every transition is moved up by 1.56 eV, which makes the least direct gap 5.41 eV, as in HSE06. That is also its band gap.", "The transition across r²SCAN's least direct gap, at Γ, is forbidden or nearly so: its Kane energy 2|p|²/m is under 0.01 eV. The first transition at that point whose mean Kane energy is 1 eV or more lies 2.31 eV higher.", "Direct absorption that is under 1 per μm, but can still matter in a thick piece, begins at the least direct gap of 5.41 eV.", "Some polarisation reaches 1 per μm at 6.61 eV, and at 7.73 eV all of them do, a spread of 1.12 eV. By axis, it is first reached at 6.61 eV along a, 7.46 eV along b and 7.73 eV along c. In between, the strongest absorption falls back to 0.85 per μm, at 7.39 eV.", "Up to 12 eV, the mean ε₂, smoothed by 0.1 eV, has a peak of 0.79 at 8.8 eV.", "Spin–orbit coupling, which is left out, narrows the least direct gap by 0.16 eV, and may move the onsets by as much.", "The remaining notes are on the crystal's structure and ground state.", "The crystal's relaxation began in space group P2/m with 12 atoms in the primitive cell, and ended within 0.03 Å of the higher symmetry of space group Pmmm."]}, "run_times": {"this_property": ["HSE06 single point with band energies (12 atoms, 45 k-points, bands at 7 k-points): 27 s on 16 vCPUs (Intel Xeon).", "r²SCAN single point with independent-particle optics, 2 runs (12 atoms, 80 k-points): 43 s (1 k-point for the optics, 48 empty bands) and 10 min (68 empty bands, k·p interpolation between the k-points) on 4 vCPUs (Intel Xeon).", "Together these used 50 vCPU-minutes."]}}